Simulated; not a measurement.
{"formula": "Sm3TaO7", "space_group": "Cmcm", "property": "orbital make-up of the electronic states", "method": {"name": "r²SCAN, with Löwdin's projections of the states", "program": "our DFT code", "known_error": "In our tests on 61 crystals, our DFT code and VASP agreed within 0.05 eV on a centre and 1 point on a share nine times in ten, but another choice of orbitals often changes a share by 10 to 60% of itself, and typically moves a centre by 0.1 eV, or by 0.3 for an early metal's d and 0.7 for a metal's p."}, "notes": ["Our DFT code projects the states on free atoms' orbitals, made orthogonal by Löwdin's method, and our own script averages over energy, so counts and shares are approximate.", "A shell's centre is the mean energy of the middle 80% of its filled states, over all its element's atoms, and its marks are the means around their 10% and 90% points. Its count includes its share of the bonds, so a formally empty shell has one too.", "What a shell has below the lowest energy that is counted, as in the 2s bands of N, O and F, is left out, so its count can be short.", "Energies are from the valence-band top, and states are counted down to −12 eV. A shell may have gaps between its marks, so its centre is a mean and needn't be a level. Weight in a distant band can pull a mark far out, and the centre too.", "The shares of the highest filled and the lowest empty state are means over any states that are degenerate with them. Those within 0.3 eV can differ, since a flatter band nearby can outweigh that state.", "The rest of the states lies in shells that aren't named, such as most elements' outer s, or in no orbital, as between the atoms. Most metals' empty p shells aren't projected on, so their neighbours' counts and shares take in part of that weight.", "The d shell of Sm is wide enough to take in part of the neighbours' states, so its weight in the filled states can be too high.", "These states are calculated without spin–orbit coupling, which would split Ta 5d.", "The remaining notes are on the crystal's structure and ground state.", "A measured crystal that otherwise matches it is reported with a distortion to a lower symmetry, which the calculated one lacks.", "Sm is calculated as trivalent, with its 4f electrons held in the core, so their moment and levels are left out. Its PAW file is pslibrary's, regenerated with an added f projector that was set by agreement with VASP.", "Sm's empty 4f level may really lie below the conduction band, and narrow the gap.", "The gap in r²SCAN is usually too narrow, unless a real 4f level lies inside it.", "With spin–orbit coupling a gap in r²SCAN is usually too narrow, so it needn't be nearer the real one than the gap without.", "The ground state's values with spin–orbit coupling are our DFT code's without it, plus the changes that VASP finds in r²SCAN, since our DFT code can't add it with our PAW files that hold 4f electrons in the core."], "caution": "The crystal's structure or ground state is in some doubt; see the notes after the results.", "values": {"filled_shells": {"Sm 5d": {"electrons_per_atom": 1.2, "centre_eV": -2.49, "lower_mark_eV": -4.0, "upper_mark_eV": -1.1}, "Ta 5d": {"electrons_per_atom": 2.3, "centre_eV": -3.9, "lower_mark_eV": -5.0, "upper_mark_eV": -2.2}, "O 2p": {"electrons_per_atom": 4.9, "centre_eV": -2.08, "lower_mark_eV": -4.1, "upper_mark_eV": -0.6}}, "shares_within_0.3_eV_of_the_valence_band_top_percent": {"O 2p": 94, "Sm 5d": 2, "the rest": 3}, "shares_within_0.3_eV_of_the_conduction_band_bottom_percent": {"Ta 5d": 74, "O 2p": 15, "Sm 5d": 8, "the rest": 4}, "shares_of_the_highest_filled_state_percent": {"O 2p": 96, "Sm 5d": 1, "the rest": 3}, "shares_of_the_lowest_empty_state_percent": {"Ta 5d": 80, "O 2p": 11, "Sm 5d": 6, "the rest": 3}}, "structure": {"cell": {"a": 7.55, "b": 10.714, "c": 7.607}, "sites": [["Sm", "4a", 0, 0, 0], ["Sm", "8g", 0.2325, 0.2681, 0.25], ["Ta", "4b", 0, 0.5, 0], ["O", "4c", 0, 0.1355, 0.25], ["O", "4c", 0, 0.4393, 0.25], ["O", "4c", 0, 0.8705, 0.25], ["O", "16h", 0.1932, 0.3771, 0.5305]], "relaxed_in": "r²SCAN", "starting_structure": "a calculated one from the Materials Project"}, "ground_state": {"method": "r²SCAN", "program": "our DFT code", "energy_above_hull_meV_per_atom": 0, "magnetic_order_without_4f_moments": "none"}, "notes_on_the_results": {"notes": ["The remaining notes are on the crystal's structure and ground state.", "The ground state's band edges weren't searched for again with spin–orbit coupling, so its gap with that may be too wide."]}, "run_times": {"this_property": ["Our DFT code, r²SCAN single point with density of states (22 atoms, 4×4×4 k-mesh, 648-point k-mesh for the density of states): 37 s on 16 vCPUs (AMD EPYC)."]}}